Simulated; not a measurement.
{"formula": "YAg2F6", "space_group": "Immm", "property": "orbital make-up of the electronic states", "method": {"name": "r²SCAN, with Löwdin's projections of the states", "program": "our DFT code", "known_error": "In our tests on 61 crystals, our DFT code and VASP agreed within 0.05 eV on a centre and 1 point on a share nine times in ten, but another choice of orbitals often changes a share by 10 to 60% of itself, and typically moves a centre by 0.1 eV, or by 0.3 for an early metal's d and 0.7 for a metal's p."}, "notes": ["Our DFT code projects the states on free atoms' orbitals, made orthogonal by Löwdin's method, and our own script averages over energy, so counts and shares are approximate.", "A shell's centre is the mean energy of the middle 80% of its filled states, over all its element's atoms, and its marks are the means around their 10% and 90% points. Its count includes its share of the bonds, so a formally empty shell has one too.", "What a shell has below the lowest energy that is counted, as in the 2s bands of N, O and F, is left out, so its count can be short.", "Energies are from the Fermi level, and states are counted down to −12 eV. A shell may have gaps between its marks, so its centre is a mean and needn't be a level. Weight in a distant band can pull a mark far out, and the centre too.", "Densities of states are of both spins, and are converged to about 5%, except beside narrow peaks and in dips. Those at the Fermi level are averaged over about 0.1 eV, so beside a steep edge they take in its tail.", "The rest of the states lies in shells that aren't named, such as most elements' outer s, or in no orbital, as between the atoms. Most metals' empty p shells aren't projected on, so their neighbours' counts and shares take in part of that weight.", "The d shell of Y is wide enough to take in part of the neighbours' states, so its weight in the filled states and at the Fermi level can be too high.", "The remaining notes are on the crystal's structure and ground state.", "Without a U, r²SCAN can turn an insulating oxide or halide with moments into a metal.", "r²SCAN can give a metal moments that are too large, or that the real one lacks, and can choose the wrong order."], "caution": "The crystal's structure or ground state is in some doubt; see the notes after the results.", "values": {"filled_shells": {"Ag 4d": {"electrons_per_atom": 9.6, "centre_eV": -1.54, "lower_mark_eV": -4.1, "upper_mark_eV": -0.5}, "Y 4d": {"electrons_per_atom": 0.9, "centre_eV": -4.51, "lower_mark_eV": -5.2, "upper_mark_eV": -2.4}, "F 2p": {"electrons_per_atom": 5.6, "centre_eV": -3.72, "lower_mark_eV": -4.9, "upper_mark_eV": -1.8}}, "states_at_the_fermi_level_per_eV_per_atom": 0.21, "mean_states_per_eV_per_atom_in_ranges_from_the_fermi_level": {"−1.5 to 0 eV": 0.99, "−0.3 to 0 eV": 0.34, "0 to 0.3 eV": 0.25, "0 to 1.5 eV": 0.074}, "shares_at_the_fermi_level_percent": {"Ag 4d": 70, "F 2p": 28, "Y 4d": 1, "the rest": 1}, "states_at_the_fermi_level_per_eV_per_atom_of_its_element": {"Ag 4d": 0.67, "Y 4d": 0.01, "F 2p": 0.088}}, "structure": {"cell": {"a": 3.736, "b": 5.462, "c": 12.158}, "sites": [["Ag", "4i", 0, 0, 0.3307], ["Y", "2a", 0, 0, 0], ["F", "4h", 0, 0.2712, 0.5], ["F", "8l", 0, 0.2491, 0.1539]], "relaxed_in": "r²SCAN", "starting_structure": "a calculated one from the Alexandria database"}, "ground_state": {"method": "r²SCAN", "program": "our DFT code", "energy_above_hull_meV_per_atom": 47, "magnetic_order": "ferromagnetic", "kind_of_order_is_decided_in_this_method": false}, "notes_on_the_results": {"notes": ["Within 1.5 eV of the Fermi level the density of states, per eV and atom and averaged over about 0.1 eV, is highest (1.64) at −0.60 eV. It stays above half of that from −1.13 to −0.43 eV. Within 1.5 eV of the Fermi level it is lowest (0.000) at the upper end of that range.", "The remaining notes are on the crystal's structure and ground state.", "The magnetic order is undecided, since the lowest states are too close to rank with confidence."]}, "run_times": {"this_property": ["Our DFT code, r²SCAN single point with density of states (9 atoms, 10×10×10 k-mesh, 18×18×18 k-mesh for the density of states, spin-polarised): 84 s on 16 vCPUs (AMD EPYC)."]}}